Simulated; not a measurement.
{"formula": "LiLaO2", "space_group": "P2_1/c", "property": "infrared spectrum", "method": {"name": "r²SCAN, from the harmonic vibrations at Γ and the Born charges", "program": "dft", "known_error": "In our tests of r²SCAN on 200 measured infrared and Raman lines of 41 crystals, half of the frequencies were within 1.6% and nine in ten within 7%, soft ones worst, but no intensity was compared with a measurement."}, "notes": ["By symmetry, the optical modes are 12Ag + 12Bg, seen in Raman spectra alone; and 11Au + 10Bu, seen in infrared spectra alone.", "Only a few kinds of bond are examined in naming a mode's motion, so it may also stretch others.", "The lines are at their harmonic, transverse frequencies. Stability away from Γ wasn't calculated. Intensities are areas, averaged over directions and for a mole of the formula as it's written. A relative one has the largest as 100, and is null where symmetry forbids the line. Brackets give the direction of the field that is absorbed. Only the main shares of the kinetic energy are given.", "The remaining notes are on the crystal's structure and ground state.", "The gap in r²SCAN is typically 20 to 30% too narrow, by our tests."], "caution": "Some of these results are doubtful; see the notes after them.", "structure": {"cell": {"a": 5.858, "b": 6.205, "c": 5.891, "beta": 101.9}, "sites": [["Li", "4e", 0.167, 0.1431, 0.1948], ["La", "4e", 0.298, 0.5709, 0.1988], ["O", "4e", 0.0748, 0.6293, 0.7979], ["O", "4e", 0.4072, 0.239, 0.9857]], "relaxed_in": "r²SCAN", "starting_structure": "a calculated one from the Materials Project"}, "values": {"infrared_active_lines": 21, "strongest_line_cm-1": 233, "its_intensity_km_per_mol": 699, "total_intensity_km_per_mol": 3196, "highest_polar_longitudinal_frequency_cm-1": 652, "lines": [{"frequency_cm-1": 100, "symmetry": "Au (∥ b)", "relative_intensity": 0, "raman_active": false, "kinetic_energy": "La 96%"}, {"frequency_cm-1": 111, "symmetry": "Ag", "relative_intensity": null, "raman_active": true, "kinetic_energy": "La 91%"}, {"frequency_cm-1": 116, "symmetry": "Bg", "relative_intensity": null, "raman_active": true, "kinetic_energy": "La 89%"}, {"frequency_cm-1": 121, "symmetry": "Ag", "relative_intensity": null, "raman_active": true, "kinetic_energy": "La 97%"}, {"frequency_cm-1": 122, "symmetry": "Bg", "relative_intensity": null, "raman_active": true, "kinetic_energy": "La 97%"}, {"frequency_cm-1": 138, "symmetry": "Au (∥ b)", "relative_intensity": 0, "raman_active": false, "kinetic_energy": "La 94%"}, {"frequency_cm-1": 151, "symmetry": "Ag", "relative_intensity": null, "raman_active": true, "kinetic_energy": "La 86%"}, {"frequency_cm-1": 153, "symmetry": "Bg", "relative_intensity": null, "raman_active": true, "kinetic_energy": "La 71%, Li 23%"}, {"frequency_cm-1": 178, "symmetry": "Bu (⊥ b)", "relative_intensity": 6, "raman_active": false, "kinetic_energy": "La 85%"}, {"frequency_cm-1": 195, "symmetry": "Bu (⊥ b)", "relative_intensity": 11, "raman_active": false, "kinetic_energy": "Li 47%, O 42%"}, {"frequency_cm-1": 203, "symmetry": "Ag", "relative_intensity": null, "raman_active": true, "kinetic_energy": "O 56%, Li 39%"}, {"frequency_cm-1": 224, "symmetry": "Bu (⊥ b)", "relative_intensity": 92, "raman_active": false, "kinetic_energy": "O 85%"}, {"frequency_cm-1": 226, "symmetry": "Au (∥ b)", "relative_intensity": 5, "raman_active": false, "kinetic_energy": "Li 54%, O 39%", "motion": "stretches Li–O"}, {"frequency_cm-1": 226, "symmetry": "Ag", "relative_intensity": null, "raman_active": true, "kinetic_energy": "O 94%"}, {"frequency_cm-1": 233, "symmetry": "Au (∥ b)", "relative_intensity": 100, "raman_active": false, "kinetic_energy": "O 74%, La 18%"}, {"frequency_cm-1": 234, "symmetry": "Bu (⊥ b)", "relative_intensity": 54, "raman_active": false, "kinetic_energy": "O 85%"}, {"frequency_cm-1": 242, "symmetry": "Bu (⊥ b)", "relative_intensity": 62, "raman_active": false, "kinetic_energy": "O 91%"}, {"frequency_cm-1": 242, "symmetry": "Bg", "relative_intensity": null, "raman_active": true, "kinetic_energy": "O 41%, La 31%, Li 29%"}, {"frequency_cm-1": 253, "symmetry": "Ag", "relative_intensity": null, "raman_active": true, "kinetic_energy": "O 89%"}, {"frequency_cm-1": 266, "symmetry": "Bu (⊥ b)", "relative_intensity": 28, "raman_active": false, "kinetic_energy": "O 52%, Li 37%"}, {"frequency_cm-1": 275, "symmetry": "Au (∥ b)", "relative_intensity": 0, "raman_active": false, "kinetic_energy": "O 95%"}, {"frequency_cm-1": 278, "symmetry": "Bg", "relative_intensity": null, "raman_active": true, "kinetic_energy": "O 92%"}, {"frequency_cm-1": 281, "symmetry": "Ag", "relative_intensity": null, "raman_active": true, "kinetic_energy": "O 62%, Li 34%"}, {"frequency_cm-1": 308, "symmetry": "Bg", "relative_intensity": null, "raman_active": true, "kinetic_energy": "O 85%"}, {"frequency_cm-1": 313, "symmetry": "Au (∥ b)", "relative_intensity": 7, "raman_active": false, "kinetic_energy": "O 98%"}, {"frequency_cm-1": 326, "symmetry": "Ag", "relative_intensity": null, "raman_active": true, "kinetic_energy": "O 98%"}, {"frequency_cm-1": 332, "symmetry": "Au (∥ b)", "relative_intensity": 1, "raman_active": false, "kinetic_energy": "O 93%"}, {"frequency_cm-1": 333, "symmetry": "Bg", "relative_intensity": null, "raman_active": true, "kinetic_energy": "O 90%"}, {"frequency_cm-1": 337, "symmetry": "Ag", "relative_intensity": null, "raman_active": true, "kinetic_energy": "O 80%, Li 20%"}, {"frequency_cm-1": 353, "symmetry": "Au (∥ b)", "relative_intensity": 0, "raman_active": false, "kinetic_energy": "O 63%, Li 36%"}, {"frequency_cm-1": 379, "symmetry": "Ag", "relative_intensity": null, "raman_active": true, "kinetic_energy": "O 88%"}, {"frequency_cm-1": 404, "symmetry": "Bu (⊥ b)", "relative_intensity": 13, "raman_active": false, "kinetic_energy": "O 88%"}, {"frequency_cm-1": 406, "symmetry": "Bg", "relative_intensity": null, "raman_active": true, "kinetic_energy": "O 91%", "motion": "stretches Li–O"}, {"frequency_cm-1": 429, "symmetry": "Bg", "relative_intensity": null, "raman_active": true, "kinetic_energy": "O 51%, Li 47%"}, {"frequency_cm-1": 430, "symmetry": "Bu (⊥ b)", "relative_intensity": 15, "raman_active": false, "kinetic_energy": "Li 73%, O 25%", "motion": "stretches Li–O"}, {"frequency_cm-1": 445, "symmetry": "Au (∥ b)", "relative_intensity": 9, "raman_active": false, "kinetic_energy": "Li 88%", "motion": "stretches Li–O"}, {"frequency_cm-1": 452, "symmetry": "Bg", "relative_intensity": null, "raman_active": true, "kinetic_energy": "Li 58%, O 40%"}, {"frequency_cm-1": 466, "symmetry": "Ag", "relative_intensity": null, "raman_active": true, "kinetic_energy": "Li 82%", "motion": "stretches Li–O"}, {"frequency_cm-1": 496, "symmetry": "Au (∥ b)", "relative_intensity": 0, "raman_active": false, "kinetic_energy": "O 97%"}, {"frequency_cm-1": 503, "symmetry": "Bu (⊥ b)", "relative_intensity": 13, "raman_active": false, "kinetic_energy": "O 76%, Li 23%"}, {"frequency_cm-1": 507, "symmetry": "Bg", "relative_intensity": null, "raman_active": true, "kinetic_energy": "O 72%, Li 28%", "motion": "stretches Li–O"}, {"frequency_cm-1": 545, "symmetry": "Au (∥ b)", "relative_intensity": 35, "raman_active": false, "kinetic_energy": "Li 88%", "motion": "stretches Li–O"}, {"frequency_cm-1": 552, "symmetry": "Ag", "relative_intensity": null, "raman_active": true, "kinetic_energy": "Li 89%", "motion": "stretches Li–O"}, {"frequency_cm-1": 559, "symmetry": "Bu (⊥ b)", "relative_intensity": 3, "raman_active": false, "kinetic_energy": "Li 82%", "motion": "stretches Li–O"}, {"frequency_cm-1": 568, "symmetry": "Bg", "relative_intensity": null, "raman_active": true, "kinetic_energy": "Li 69%, O 29%", "motion": "stretches Li–O"}]}, "ground_state": {"method": "r²SCAN", "program": "dft", "energy_above_hull_meV_per_atom": 10, "magnetic_order": "none"}, "notes_on_the_results": {"notes": ["The second strongest line, at 224 cm⁻¹, is 92% as strong as the strongest, so a small error could make them change places.", "The Born charges, as means over directions and each element's atoms, are 1.00 for Li, 4.04 for La and −2.52 for O. A line's dipole needn't follow from the mean Born charges, since their principal values run from −3.33 to −1.67 for O."]}, "run_times": {"this_property": ["r²SCAN DFPT Γ-point phonons, permittivity and Born charges with their ground state (16 atoms, 40 k-points, further k-points of its own for the field's response): 26 s on 16 vCPUs (AMD EPYC)."]}}